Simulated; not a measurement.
{"formula": "BaV4O9", "space_group": "P2/c", "property": "vacancy", "of": {"defect": "O vacancy", "site": ["O", "4g", 0.1091, 0.3614, 0.6531], "charge": 0}, "method": {"name": "r²SCAN+U (U = 1 eV on V) supercell, relaxed in a fixed cell", "program": "dft", "known_error": ""}, "notes": ["It is in an antiferromagnetic supercell of 112 atoms that repeats every 9.7 Å.", "With a U, the energy of elemental O has a shift that is fitted to measured formation enthalpies.", "In the compound the chemical potential of O is at most its element's, and wherever it is lower, the vacancy costs less by as much.", "Only the neutral defect was calculated, though in a crystal with a gap a charged one may cost less.", "An element's sites are numbered in the order in which the structure lists them.", "The remaining notes are on the crystal's structure and ground state.", "r²SCAN+U can choose the wrong magnetic order, or give one to a crystal that really has none.", "A U can give moments to a compound with one d electron that really has none, as it does the metal SrVO₃, and VO₂, whose ions really pair."], "caution": "The crystal's structure or ground state is in some doubt; see the notes after the results.", "structure": {"cell": {"a": 7.77, "b": 4.975, "c": 9.344, "beta": 111.35}, "sites": [["Ba", "2e", 0, 0.1721, 0.25], ["V", "4g", 0.3082, 0.2621, 0.6537], ["V", "4g", 0.4315, 0.2489, 0.0495], ["O", "2f", 0.5, 0.4522, 0.25], ["O", "4g", 0.1091, 0.3614, 0.6531], ["O", "4g", 0.2375, 0.0854, 0.0571], ["O", "4g", 0.3321, 0.407, 0.4664], ["O", "4g", 0.418, 0.0805, 0.8545]], "relaxed_in": "r²SCAN+U (U = 1 eV on V)", "starting_structure": "a measured one from the Crystallography Open Database"}, "values": {"formation_energy_with_its_atom_put_in_its_element_eV": 3.76, "element_as": "O₂'s fitted energy", "change_of_net_moment_muB": 2.0}, "ground_state": {"method": "r²SCAN+U", "program": "dft", "energy_above_hull_meV_per_atom": 7, "magnetic_order": "antiferromagnetic"}, "notes_on_the_results": {"notes": ["Of the sites that DFT relaxed, the cheapest is O2.", "Relaxing moves the nearest atom, V, by 0.28 Å outwards.", "The crystal's gap in r²SCAN+U is 1.14 eV, and the vacancy leaves no level deep in it, and no free electrons or holes. Its filled levels lie up to about 0.3 eV above the valence band, so any electrons that it frees lie there or lower.", "Taken as a simple anion's, the vacancy frees two electrons. A U can hold them on single atoms, so relaxations were started with them on chosen atoms, and with none chosen. In the lowest, they go mainly to 1 V at 1.6 Å and 1 V at 4.3 Å from the empty site. The moment within those atoms' spheres is 1.3 to 1.5 μB, against 0.6 to 0.8 in the crystal. Every start ended in that state. Other placements may be lower.", "A learned potential (PET-OMat) gave DFT its first guesses. It also pushed the atoms around this vacancy to look for other minima, and the lowest that it reached in that way led DFT to the same energy as another starting structure. Also relaxed: O3, whose vacancy moves to a neighbouring O2 site, 0.29 eV higher. Further sites were relaxed only with that potential, which puts O1 higher, though it can misrank them, but can't rule out O4 and O5.", "The remaining notes are on the crystal's structure and ground state.", "Learned potentials relaxed some other structures of this formula and put them higher, and DFT didn't calculate them, so one may still be lower."]}, "run_times": {"this_property": ["The learned potential PET-OMat, relaxations of a supercell with a vacancy (111 atoms, 5 defect positions): 3.5 min on 16 vCPUs (AMD EPYC).", "r²SCAN+U relaxation in a fixed cell, 11 runs (4 k-points, spin-polarised): from 1.8 min (112 atoms, 6 steps) to 10 min (111 atoms, 21 steps) on 16 vCPUs (AMD EPYC), summing to 57 min.", "r²SCAN+U single point, 3 runs (spin-polarised): from 17 s (56 atoms, 8 k-points) to 2.3 min (111 atoms, 12 k-points) on 16 vCPUs (AMD EPYC), summing to 3.0 min.", "Together these used 17 vCPU-hours.", "Its runs, timed or not, include those on the perfect crystal, but not any shared ones behind its element's energy."]}}